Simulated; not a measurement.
{"material": "amorphous Ge₂₇S₅₉Se₁₄", "family": "selector and phase-change alloys", "design": {"base": "S", "second": "Se", "second_percent": 14, "third": "Ge", "third_percent": 27, "fourth": null, "fourth_percent": 0}, "nominal_atomic_percent": {"Ge": 27.0, "S": 59.0, "Se": 14.0}, "method": "One cell of this glass, which learned potentials quenched from the melt and DFT then relaxed. One cell's values scatter about the glass's. The melts were cooled under a load, which was chosen to bring six trial glasses near their measured densities. So fast a quench leaves more disorder than a real glass has, and the composition may really crystallise or unmix. VASP then calculated the cells in r²SCAN+rVV10 at one k-point, without spin. A cell counts as relaxed if no force is over 0.15 eV/Å. A learned potential proposes how the ions follow a strain or a field, and directions in which it slides are pinned. That can leave one cell's modulus a fifth too high. The moduli are Voigt's averages, an upper bound. Neighbours are counted within 0.4 Å of the sum of their covalent radii but not across four-membered rings, and their means are over the atoms. The mean bond length averages each kind of bond's median. The formation energy is from the elements' crystals and molecules, whose runs had their own cutoff and k-meshes, with no correction. The electrons' responses are plain r²SCAN's. The spectrum is of independent electrons on a finer mesh, with the empty bands raised by HSE06's shift. Tauc's line is fitted where α is 100,000 to 400,000 per cm. The index is at 1550 nm, from that spectrum alone. The index leaves out the defects' absorption, below the Tauc gap or under 0.25 eV in r²SCAN. A nearly gapless cell's index can be a fifth from the others'.", "check_against_measurements": {"summary": "Against measurements on chalcogenide films and glasses, this method's mean error, and its root-mean-square error in a change, were: density 3% low and 4% (32 cases, and 1 with no value); Young's modulus 14% low and 20% (32 cases); index 7% high and 11% (18 cases); dielectric constant κ 4% high and 24% (8 cases, and 2 with no value); Tauc gap 22% low and 29% (27 cases). Over amorphous materials of all sorts, they were 1% high and 2% for 50 bond lengths, and 1% high and 13% for 53 coordination numbers. Between like materials the Tauc gap did no better than predicting no change. There were too few cases to judge dielectric constant κ. No formation energy or thermal conductivity was compared.", "properties": {"density": {"bar": "met", "least_change_taken_as_resolved": "10%"}, "Young's modulus": {"bar": "missed, with an error in a change of 20%, against a bar of 13% and 44% for predicting no change", "least_change_taken_as_resolved": "22%"}, "refractive index": {"bar": "missed, with an error in a change of 11%, against a bar of 3.5% and 22% for predicting no change", "least_change_taken_as_resolved": "13%"}, "mean bond length": {"bar": "missed, with an error in a change of 2.7% among films, against a bar of 2% and 22% for predicting no change", "least_change_taken_as_resolved": "4%"}, "mean coordination number": {"bar": "missed, with an error in a change of 13% (15% among films), against a bar of 10% and 69% for predicting no change", "least_change_taken_as_resolved": "17%"}}, "failed": {"Tauc gap, between like materials": "an error in a change of 29%, against a bar of 9% and 24% for predicting no change"}}, "atoms_in_the_cell": {"Ge": 27, "S": 59, "Se": 14}, "density_g_per_cm3": 2.905, "youngs_modulus_gpa": 14.969, "mean_coordination": 2.56, "mean_bond_length_angstrom": 2.242, "formation_energy_ev_per_atom": -0.192, "static_dielectric_constant": 6.932, "refractive_index": 2.176, "tauc_gap_ev": 2.042, "bulk_modulus_gpa": 10.544, "shear_modulus_gpa": 5.924, "electronic_dielectric_constant": 4.71, "hse06_gap_between_levels_at_gamma_ev": 1.708, "failures": [], "structure_from_the_learned_potential": {"cubic_cell_side_angstrom": 14.149, "positions_angstrom": {"Ge": [[0.825, 5.709, 13.992], [0.323, 10.678, 3.581], [9.449, 3.578, 0.809], [1.544, 2.603, 1.11], [12.785, 7.773, 11.595], [8.141, 11.054, 9.332], [6.91, 5.702, 0.861], [0.64, 11.963, 6.623], [6.834, 11.079, 1.671], [2.033, 1.584, 4.472], [2.161, 12.344, 9.22], [3.853, 12.487, 11.647], [12.958, 10.8, 0.765], [7.068, 12.317, 12.457], [1.077, 6.185, 9.203], [10.344, 3.025, 7.324], [11.907, 4.54, 12.696], [5.505, 8.526, 2.062], [5.364, 0.368, 5.189], [4.128, 7.353, 7.417], [4.235, 5.607, 10.188], [12.236, 6.139, 7.274], [12.323, 9.542, 5.954], [9.056, 9.793, 6.684], [7.673, 2.046, 6.775], [13.414, 2.582, 6.013], [4.055, 4.534, 13.615]], "S": [[6.345, 11.107, 7.844], [2.852, 6.459, 13.494], [7.41, 9.304, 2.95], [4.325, 7.282, 3.519], [1.598, 12.161, 4.588], [11.093, 3.131, 11.173], [13.324, 5.079, 8.914], [3.755, 7.746, 10.684], [14.051, 0.894, 4.711], [1.503, 9.751, 1.908], [1.132, 3.55, 6.764], [3.967, 13.56, 9.657], [0.649, 13.612, 8.14], [7.202, 10.871, 5.987], [9.908, 11.336, 8.016], [12.581, 11.711, 6.317], [11.058, 6.406, 11.761], [5.999, 7.558, 0.091], [6.042, 2.161, 4.056], [8.228, 4.719, 13.493], [0.995, 11.022, 0.374], [12.229, 1.926, 7.791], [8.779, 3.996, 2.895], [5.264, 5.579, 8.214], [8.555, 12.634, 10.804], [8.39, 8.873, 9.913], [5.499, 10.944, 11.674], [10.33, 9.252, 4.952], [12.611, 11.272, 11.735], [2.036, 3.775, 4.935], [13.849, 1.066, 11.295], [11.737, 11.946, 13.473], [10.205, 5.263, 7.424], [8.626, 1.05, 12.845], [14.107, 4.499, 12.365], [3.994, 13.555, 13.507], [12.437, 8.538, 0.862], [2.296, 4.536, 10.052], [6.749, 0.051, 6.901], [12.575, 11.57, 2.786], [6.89, 13.049, 2.685], [8.242, 8.112, 8.012], [2.883, 1.38, 2.437], [1.859, 11.544, 11.28], [8.641, 2.54, 8.713], [13.864, 7.914, 13.693], [1.907, 6.986, 7.271], [9.359, 1.338, 0.57], [5.122, 12.824, 3.784], [11.55, 4.375, 0.722], [5.223, 4.296, 1.345], [9.498, 2.075, 5.499], [0.369, 0.19, 13.032], [14.045, 8.843, 4.75], [0.662, 7.865, 10.672], [4.705, 10.475, 1.338], [11.528, 9.623, 11.221], [13.088, 5.932, 5.203], [2.772, 2.745, 13.392]], "Se": [[13.719, 1.379, 0.545], [3.256, 0.525, 6.203], [5.035, 8.326, 5.421], [0.883, 4.756, 2.0], [11.627, 1.044, 11.609], [8.378, 11.152, 14.065], [4.756, 8.946, 9.099], [5.53, 4.425, 11.744], [12.192, 4.048, 4.568], [6.273, 0.296, 13.12], [12.286, 8.374, 7.995], [8.318, 6.152, 2.712], [6.045, 3.5, 5.817], [2.054, 10.478, 7.766]]}}, "structure_relaxed_by_dft": {"cubic_cell_side_angstrom": 14.151, "positions_angstrom": {"Ge": [[0.78, 5.68, 13.969], [0.395, 10.752, 3.592], [9.412, 3.52, 0.783], [1.545, 2.568, 1.083], [12.746, 7.74, 11.635], [8.116, 11.04, 9.326], [6.868, 5.647, 0.883], [0.671, 12.039, 6.645], [6.842, 11.046, 1.715], [2.092, 1.669, 4.468], [2.19, 12.355, 9.251], [3.814, 12.459, 11.748], [12.988, 10.781, 0.769], [7.039, 12.284, 12.499], [1.047, 6.23, 9.193], [10.403, 3.043, 7.319], [11.866, 4.504, 12.703], [5.491, 8.491, 2.108], [5.371, 0.374, 5.195], [4.103, 7.368, 7.412], [4.181, 5.601, 10.159], [12.214, 6.218, 7.243], [12.364, 9.629, 5.953], [9.089, 9.815, 6.678], [7.752, 2.021, 6.741], [13.452, 2.659, 5.979], [4.013, 4.514, 13.595]], "S": [[6.355, 11.069, 7.798], [2.809, 6.44, 13.477], [7.398, 9.257, 3.001], [4.305, 7.249, 3.57], [1.637, 12.271, 4.601], [11.027, 3.114, 11.165], [13.282, 5.143, 8.886], [3.679, 7.746, 10.642], [14.099, 0.976, 4.662], [1.548, 9.792, 1.907], [1.161, 3.644, 6.727], [3.997, 13.547, 9.756], [0.69, 13.666, 8.182], [7.269, 10.914, 5.956], [9.93, 11.337, 8.059], [12.607, 11.796, 6.351], [11.007, 6.381, 11.78], [5.972, 7.526, 0.128], [6.131, 2.103, 4.005], [8.177, 4.674, 13.485], [1.019, 11.013, 0.343], [12.317, 1.987, 7.794], [8.733, 3.905, 2.883], [5.174, 5.527, 8.163], [8.553, 12.589, 10.85], [8.374, 8.856, 9.87], [5.472, 10.895, 11.745], [10.387, 9.328, 4.921], [12.584, 11.23, 11.727], [2.09, 3.868, 4.915], [13.8, 1.074, 11.284], [11.744, 11.924, 13.47], [10.196, 5.286, 7.386], [8.591, 1.035, 12.766], [14.061, 4.469, 12.339], [3.907, 13.483, 13.622], [12.469, 8.524, 0.923], [2.23, 4.549, 10.043], [6.775, 0.05, 6.904], [12.631, 11.605, 2.791], [6.891, 13.011, 2.751], [8.199, 8.13, 7.957], [2.939, 1.427, 2.431], [1.845, 11.475, 11.274], [8.69, 2.538, 8.699], [13.866, 7.903, 13.714], [1.872, 7.067, 7.269], [9.402, 1.291, 0.466], [5.112, 12.791, 3.828], [11.525, 4.32, 0.725], [5.181, 4.217, 1.322], [9.615, 2.005, 5.503], [0.356, 0.161, 12.957], [14.145, 8.93, 4.816], [0.632, 7.865, 10.707], [4.708, 10.452, 1.37], [11.472, 9.579, 11.273], [13.096, 5.996, 5.185], [2.738, 2.71, 13.345]], "Se": [[13.773, 1.266, 0.572], [3.294, 0.66, 6.243], [5.029, 8.35, 5.429], [0.868, 4.732, 1.979], [11.551, 1.026, 11.569], [8.387, 11.147, 14.114], [4.771, 8.928, 9.112], [5.497, 4.438, 11.728], [12.162, 4.115, 4.58], [6.297, 0.283, 13.143], [12.285, 8.454, 7.995], [8.276, 6.068, 2.738], [6.203, 3.517, 5.704], [2.07, 10.515, 7.748]]}}, "run_times": ["melt and quench on a learned NEP in LAMMPS, and an anneal on PET-MAD-S 1.6, 6 runs (100 atoms): 1,205 to 1,343 s each on 4 vCPUs (AMD EPYC).", "r²SCAN+rVV10 relaxation in VASP, 6 runs (100 atoms): 263 to 1,731 s each on 16 vCPUs (AMD EPYC, Intel Xeon).", "r²SCAN response to a field in VASP, 4 runs (100 atoms): 2,112 to 3,272 s each on 16 vCPUs (AMD EPYC).", "r²SCAN+rVV10 elastic constants in VASP, 5 runs (100 atoms): 707 to 1,557 s each on 16 vCPUs (AMD EPYC, Intel Xeon).", "HSE06 levels in VASP, 4 runs (100 atoms): 128 to 263 s each on 16 vCPUs (AMD EPYC, Intel Xeon).", "r²SCAN optical spectrum in VASP, 4 runs (100 atoms): 347 to 704 s each on 16 vCPUs (AMD EPYC, Intel Xeon).", "r²SCAN+rVV10 force constants in VASP, 3 runs (100 atoms): 536 to 786 s each on 16 vCPUs (AMD EPYC, Intel Xeon).", "r²SCAN+rVV10 elastic constants in VASP, with no result: 919 s on 16 vCPUs (AMD EPYC)."]}